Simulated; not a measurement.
{"formula": "Hf2Pd3Au", "space_group": "P4mm", "property": "relaxed structure and formation energy", "method": {"name": "r²SCAN", "program": "dft", "known_error": "On alloys and other crystals with few anions or none in our tests, it missed measured formation enthalpies by 0.05 eV per atom and volumes by 1.5% on average. Its competing phases and elements may have used any of our builds. Put on one zero, their energies agreed within 0.13 meV per atom in nine of ten, but about one magnetic run in fifty ended in another state."}, "notes": ["A learned potential took the relaxation's first steps, and DFT finished it. No distortion of lower symmetry was looked for, except any that an order of spins or orbitals brings, so the crystal may be unstable against one.", "The values with spin–orbit coupling rest on a further run, with no atom moved. All the others leave it out.", "The hull is built from a list of measured and predicted phases of these elements, in the same method. Most of those were relaxed by a learned potential and then loosely by DFT, which in a few left the potential's cell as it was.", "In our tests the cohesive energies of 22 transition metals missed by 0.4 eV per atom on average, and a compound carries its elements' errors in proportion.", "The states at the Fermi level are averaged over about 0.1 eV.", "A label such as Hf1 counts that element's sites, in the structure's order.", "The formation energy is relative to hcp Hf, fcc Pd (ferromagnetic in r²SCAN, unlike the real metal; the moments lower that metal by about 10 meV per Pd atom) and fcc Au.", "Our list of phases has no other structure of this formula, so none was compared."], "values": {"formation_energy_eV_per_atom": -0.825, "energy_above_hull_meV_per_atom": 0, "cohesive_energy_eV_per_atom": 5.57, "band_gap_eV": 0.0, "states_at_fermi_level_per_eV_per_atom": 0.29, "unenhanced_sommerfeld_coefficient_mJ_per_K2_per_mol_of_atoms": 0.68, "density_g_per_cm3": 14.07, "volume_Å3_per_atom": 17.18, "magnetic_order": "none", "formation_energy_with_spin_orbit_eV_per_atom": -0.834, "band_gap_with_spin_orbit_eV": 0.0, "states_at_fermi_level_with_spin_orbit_per_eV_per_atom": 0.29, "dimensions_of_bonding": 3, "is_polar": true, "nearest_neighbours_Å": {"Hf–Pd": 2.78, "Pd–Pd": 2.8, "Pd–Au": 2.83}, "neighbours": {"Hf1": "6 Pd (4 at 2.78, 1 at 2.85 and 1 at 3.01 Å), 4 Au at 2.86 Å and 4 Hf at 3.45 Å", "Hf2": "9 Pd (4 at 2.80, 4 at 2.83 and 1 at 2.90 Å), 1 Au at 2.93 Å and 4 Hf at 3.45 Å", "Pd1": "5 Hf (4 at 2.80 and 1 at 2.85 Å) and 5 Pd (1 at 2.80 and 4 at 2.88 Å)", "Pd2": "1 Pd at 2.80 Å, 5 Hf (4 at 2.83 and 1 at 3.01 Å) and 4 Au at 2.87 Å", "Pd3": "5 Hf (4 at 2.78 and 1 at 2.90 Å), 1 Au at 2.83 Å and 4 Pd at 2.88 Å", "Au": "5 Pd (1 at 2.83 and 4 at 2.87 Å) and 5 Hf (4 at 2.86 and 1 at 2.93 Å)"}, "shortest_distances_of_other_pairs_Å": {"Au–Au": 3.45}, "lowest_mixture_of_other_formulas": [{"formula": "HfPdAu", "space_group": "I4mm", "share_of_atoms": 0.5, "formation_energy_eV_per_atom": -0.807, "structure_is_from": "OQMD"}, {"formula": "Hf3Pd5", "space_group": "P4/mmm", "share_of_atoms": 0.333, "formation_energy_eV_per_atom": -0.797, "structure_is_by_analogy": true}, {"formula": "HfPd3", "space_group": "P6_3/mmc", "share_of_atoms": 0.167, "formation_energy_eV_per_atom": -0.881, "structure_is_from": "the Materials Project"}], "energy_above_that_mixture_meV_per_atom": -8}, "structure": {"cell": {"a": 3.45, "c": 8.66}, "sites": [["Hf", "1a", 0, 0, 0], ["Hf", "1b", 0.5, 0.5, 0.488], ["Pd", "1a", 0, 0, 0.3294], ["Pd", "1a", 0, 0, 0.6527], ["Pd", "1b", 0.5, 0.5, 0.1533], ["Au", "1b", 0.5, 0.5, 0.8269]], "relaxed_in": "r²SCAN", "before_relaxation": {"source": "a calculated one from the Open Quantum Materials Database", "space_group": "P4mm", "cell": {"a": 3.464, "c": 8.703}, "sites": [["Hf", "1a", 0, 0, 0], ["Hf", "1b", 0.5, 0.5, 0.4876], ["Pd", "1a", 0, 0, 0.3296], ["Pd", "1a", 0, 0, 0.6521], ["Pd", "1b", 0.5, 0.5, 0.1527], ["Au", "1b", 0.5, 0.5, 0.8268]]}}, "notes_on_the_results": {"notes": ["The relaxed crystal is itself among the listed phases, one from OQMD.", "No lower state came from starting with parallel spins."]}, "run_times": {"relaxation_and_ground_state": ["The learned potential PET-MAD, first guess at the structure, which DFT may not use (6 atoms): 14 s on 4 vCPUs (Intel Xeon).", "r²SCAN single point, 5 runs (6 atoms): from 9 s (294 k-points, light settings) to 17 s (784 k-points) on 4 vCPUs (AMD EPYC), summing to 62 s.", "r²SCAN relaxation (6 atoms, 384 k-points, 5 steps): 18 s on 4 vCPUs (AMD EPYC).", "r²SCAN single point with band energies (6 atoms, 432 k-points, bands at 205 k-points): 32 s on 4 vCPUs (AMD EPYC).", "r²SCAN single point with density of states (6 atoms, 216 k-points, 1,728-point k-mesh for the density of states): 22 s on 4 vCPUs (AMD EPYC).", "r²SCAN+SOC single point with density of states (6 atoms, 216 k-points, 1,728-point k-mesh for the density of states): 22 s on 16 vCPUs (AMD EPYC).", "Together these used 16 vCPU-minutes."]}}